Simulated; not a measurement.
{"material": "amorphous Si₀.₉Al₀.₁O₀.₄₃N₁.₀₁ on GaN", "family": "amorphous insulators on GaN and silicon carbide", "design": {"channel": "GaN", "host": "Si", "guest": "Al", "share": 0.1, "nitrogen": 0.7}, "what": "one periodic stack of amorphous Si₀.₉Al₀.₁O₀.₄₃N₁.₀₁ and GaN(0001), with two interfaces", "formula": "Al6Ga120H18N182O27Si51", "method": "Quenched from the melt with the learned potential PET-MAD, and partly relaxed in r²SCAN with the channel's inner planes held. The barriers use this stack's line-up, HSE06 edges for the channel, and dielectric-dependent PBE0 edges for the vibrating glass. The channel is two mirrored halves, whose backs are capped with hydrogen and face each other across a gap.", "check_against_measurements": {"summary": "Barriers for holes were compared with 18 photoemission values from three groups, mostly of simple oxides on GaN. A change of insulator within one group's values was 0.63 eV off, against 1.03 eV for predicting no change, but among the metal oxides alone it was hardly better than predicting no change. Barriers for electrons failed the same check (1.6 eV off, no better than no change), and oxynitrides, the interface's own dipole and the other properties are unchecked.", "properties": {"barrier for holes": {"bar": "missed, with an error in a change of 0.63 eV, where 0.5 was allowed and predicting no change gives 1.03", "least_change_taken_as_resolved": "0.65 eV"}}, "failed": {"barrier for electrons": "an error in a change of 1.63 eV, against a bar of 0.50 and 1.60 for predicting no change"}}, "known_limit": "Against 12 measured cases on GaN and SiC, ten of this method's conduction edges were within about 0.8 eV, as often high as low. MgO's was about 3 eV too low, and that of an oxide of Al and Ti 1.5 eV too high. So a change in the barrier for electrons between insulators was no better than predicting none.", "caveats": ["By our own rule, a cell is partly crystallised if its cations' strongest Bragg peak is over half a perfect crystal's. Glassy ones have 0.15 to 0.4 of it, and some lie between.", "The hybrid's gaps of these glasses can miss those of real films by about 2 eV either way. Silica's is 9.9 eV against a measured 8.9 (Afanas'ev and Stesmans, 2000), and MgO's barriers on GaN are 2.3 eV for holes and 0.1 for electrons, against a measured 1.2 and 2.8 (Supardan and colleagues, 2019)."], "against_photoemission": "This very pair wasn't compared. In the check's Si₃N₄ on GaN, the barrier for holes is 0.53 eV above one group's measured value. Nitrogen moves the valence edge, and this design may miss by another amount.", "quench_ps": 13.8, "partly_crystallised": false, "strongest_bragg_peak_of_the_cations": 0.146, "barriers_ev": {"electrons": 2.41, "holes": -0.035}, "r2scan_gap_at_one_k_point_ev": 0.044, "largest_force_left_ev_angstrom": 0.072, "structure_from_learned_potential": {"lattice_angstrom": [[9.567, 5.524, 0.0], [-9.567, 5.524, 0.0], [0.0, 0.0, 46.228]], "sites_fractional": [["Ga", 0.9966, 0.495, 0.6082], ["Ga", 0.1746, 0.8328, 0.606], ["Ga", 0.0143, 0.9986, 0.6081], ["Ga", 0.1738, 0.339, 0.5993], ["Ga", 0.3342, 0.6663, 0.6065], ["Ga", 0.346, 0.1863, 0.6066], ["Ga", 0.512, 0.5123, 0.6098], ["Ga", 0.6744, 0.842, 0.606], ["Ga", 0.5075, 0.0016, 0.6062], ["Ga", 0.6686, 0.3309, 0.6049], ["Ga", 0.8419, 0.6738, 0.6063], ["Ga", 0.8381, 0.166, 0.6062], ["N", 0.1646, 0.6613, 0.5924], ["N", 0.342, 0.0097, 0.5954], ["N", 0.1738, 0.1719, 0.5928], ["N", 0.3427, 0.5032, 0.5928], ["N", 0.501, 0.8337, 0.5926], ["N", 0.5104, 0.3467, 0.5924], ["N", 0.673, 0.6736, 0.5928], ["N", 0.8491, 0.0065, 0.5934], ["N", 0.6731, 0.1642, 0.592], ["N", 0.8349, 0.4996, 0.5938], ["N", 0.0113, 0.8354, 0.5912], ["N", 0.0027, 0.3332, 0.5933], ["Ga", 0.1659, 0.6657, 0.5506], ["Ga", 0.3342, 0.0009, 0.5511], ["Ga", 0.1667, 0.1649, 0.5499], ["Ga", 0.3372, 0.5025, 0.5499], ["Ga", 0.5003, 0.8332, 0.5504], ["Ga", 0.5014, 0.3361, 0.5504], ["Ga", 0.6672, 0.6671, 0.5509], ["Ga", 0.8358, 0.0006, 0.5508], ["Ga", 0.6671, 0.1658, 0.5499], ["Ga", 0.8339, 0.5008, 0.5509], ["Ga", 0.0009, 0.8333, 0.5501], ["Ga", 0.9986, 0.3335, 0.5498], ["N", 0.0, 0.5, 0.5369], ["N", 0.1667, 0.8333, 0.5369], ["N", 0.0, 0.0, 0.5369], ["N", 0.1667, 0.3333, 0.5369], ["N", 0.3333, 0.6667, 0.5369], ["N", 0.3333, 0.1667, 0.5369], ["N", 0.5, 0.5, 0.5369], ["N", 0.6667, 0.8333, 0.5369], ["N", 0.5, 0.0, 0.5369], ["N", 0.6667, 0.3333, 0.5369], ["N", 0.8333, 0.6667, 0.5369], ["N", 0.8333, 0.1667, 0.5369], ["Ga", 0.0, 0.5, 0.4946], ["Ga", 0.1667, 0.8333, 0.4946], ["Ga", 0.0, 0.0, 0.4946], ["Ga", 0.1667, 0.3333, 0.4946], ["Ga", 0.3333, 0.6667, 0.4946], ["Ga", 0.3333, 0.1667, 0.4946], ["Ga", 0.5, 0.5, 0.4946], ["Ga", 0.6667, 0.8333, 0.4946], ["Ga", 0.5, 0.0, 0.4946], ["Ga", 0.6667, 0.3333, 0.4946], ["Ga", 0.8333, 0.6667, 0.4946], ["Ga", 0.8333, 0.1667, 0.4946], ["N", 0.1667, 0.6667, 0.4807], ["N", 0.3333, 1.0, 0.4807], ["N", 0.1667, 0.1667, 0.4807], ["N", 0.3333, 0.5, 0.4807], ["N", 0.5, 0.8333, 0.4807], ["N", 0.5, 0.3333, 0.4807], ["N", 0.6667, 0.6667, 0.4807], ["N", 0.8333, 1.0, 0.4807], ["N", 0.6667, 0.1667, 0.4807], ["N", 0.8333, 0.5, 0.4807], ["N", 0.0, 0.8333, 0.4807], ["N", 1.0, 0.3333, 0.4807], ["Ga", 0.1667, 0.6667, 0.4384], ["Ga", 0.3333, 1.0, 0.4384], ["Ga", 0.1667, 0.1667, 0.4384], ["Ga", 0.3333, 0.5, 0.4384], ["Ga", 0.5, 0.8333, 0.4384], ["Ga", 0.5, 0.3333, 0.4384], ["Ga", 0.6667, 0.6667, 0.4384], ["Ga", 0.8333, 1.0, 0.4384], ["Ga", 0.6667, 0.1667, 0.4384], ["Ga", 0.8333, 0.5, 0.4384], ["Ga", 0.0, 0.8333, 0.4384], ["Ga", 1.0, 0.3333, 0.4384], ["N", 0.0, 0.5, 0.4245], ["N", 0.1667, 0.8333, 0.4245], ["N", 0.0, 0.0, 0.4245], ["N", 0.1667, 0.3333, 0.4245], ["N", 0.3333, 0.6667, 0.4245], ["N", 0.3333, 0.1667, 0.4245], ["N", 0.5, 0.5, 0.4245], ["N", 0.6667, 0.8333, 0.4245], ["N", 0.5, 0.0, 0.4245], ["N", 0.6667, 0.3333, 0.4245], ["N", 0.8333, 0.6667, 0.4245], ["N", 0.8333, 0.1667, 0.4245], ["Ga", 0.0, 0.5, 0.3822], ["Ga", 0.1667, 0.8333, 0.3822], ["Ga", 0.0, 0.0, 0.3822], ["Ga", 0.1667, 0.3333, 0.3822], ["Ga", 0.3333, 0.6667, 0.3822], ["Ga", 0.3333, 0.1667, 0.3822], ["Ga", 0.5, 0.5, 0.3822], ["Ga", 0.6667, 0.8333, 0.3822], ["Ga", 0.5, 0.0, 0.3822], ["Ga", 0.6667, 0.3333, 0.3822], ["Ga", 0.8333, 0.6667, 0.3822], ["Ga", 0.8333, 0.1667, 0.3822], ["N", 0.1667, 0.6667, 0.3684], ["N", 0.3333, 1.0, 0.3684], ["N", 0.1667, 0.1667, 0.3684], ["N", 0.3333, 0.5, 0.3684], ["N", 0.5, 0.8333, 0.3684], ["N", 0.5, 0.3333, 0.3684], ["N", 0.6667, 0.6667, 0.3684], ["N", 0.8333, 1.0, 0.3684], ["N", 0.6667, 0.1667, 0.3684], ["N", 0.8333, 0.5, 0.3684], ["N", 0.0, 0.8333, 0.3684], ["N", 1.0, 0.3333, 0.3684], ["H", 0.3333, 1.0, 0.3463], ["H", 0.1667, 0.1667, 0.3463], ["H", 0.3333, 0.5, 0.3463], ["H", 0.5, 0.8333, 0.3463], ["H", 0.6667, 0.6667, 0.3463], ["H", 0.6667, 0.1667, 0.3463], ["H", 0.8333, 0.5, 0.3463], ["H", 0.0, 0.8333, 0.3463], ["H", 1.0, 0.3333, 0.3463], ["Ga", 0.9989, 0.4999, 0.0003], ["Ga", 0.1486, 0.8325, 0.0028], ["Ga", 0.9987, 0.9987, 0.0002], ["Ga", 0.1636, 0.3318, 0.0055], ["Ga", 0.3293, 0.6671, 0.0044], ["Ga", 0.3294, 0.1633, 0.9986], ["Ga", 0.4969, 0.5033, 0.0071], ["Ga", 0.6711, 0.8417, 0.994], ["Ga", 0.4975, 0.9916, 0.9996], ["Ga", 0.6703, 0.3385, 0.0005], ["Ga", 0.8227, 0.6681, 0.9942], ["Ga", 0.8249, 0.1658, 0.0005], ["N", 0.1587, 0.6688, 0.0148], ["N", 0.3308, 0.9973, 0.0125], ["N", 0.1657, 0.1639, 0.0146], ["N", 0.3296, 0.4985, 0.0167], ["N", 0.504, 0.8307, 0.0144], ["N", 0.499, 0.3336, 0.0111], ["N", 0.663, 0.6722, 0.0117], ["N", 0.831, 0.0028, 0.0124], ["N", 0.6597, 0.1678, 0.0128], ["N", 0.8323, 0.5063, 0.0118], ["N", 0.9777, 0.8258, 0.0157], ["N", 0.9935, 0.3289, 0.0147], ["Ga", 0.165, 0.667, 0.0571], ["Ga", 0.3336, 0.9993, 0.0558], ["Ga", 0.1661, 0.1648, 0.057], ["Ga", 0.3326, 0.5004, 0.0588], ["Ga", 0.5024, 0.8336, 0.0564], ["Ga", 0.4996, 0.3316, 0.0569], ["Ga", 0.67, 0.6712, 0.0558], ["Ga", 0.8325, 0.9996, 0.0557], ["Ga", 0.6657, 0.1663, 0.0565], ["Ga", 0.8341, 0.5028, 0.0556], ["Ga", 0.9963, 0.832, 0.057], ["Ga", 0.9981, 0.3326, 0.0572], ["N", 0.0, 0.5, 0.07], ["N", 0.1667, 0.8333, 0.07], ["N", 0.0, 0.0, 0.07], ["N", 0.1667, 0.3333, 0.07], ["N", 0.3333, 0.6667, 0.07], ["N", 0.3333, 0.1667, 0.07], ["N", 0.5, 0.5, 0.07], ["N", 0.6667, 0.8333, 0.07], ["N", 0.5, 0.0, 0.07], ["N", 0.6667, 0.3333, 0.07], ["N", 0.8333, 0.6667, 0.07], ["N", 0.8333, 0.1667, 0.07], ["Ga", 0.0, 0.5, 0.1124], ["Ga", 0.1667, 0.8333, 0.1124], ["Ga", 0.0, 0.0, 0.1124], ["Ga", 0.1667, 0.3333, 0.1124], ["Ga", 0.3333, 0.6667, 0.1124], ["Ga", 0.3333, 0.1667, 0.1124], ["Ga", 0.5, 0.5, 0.1124], ["Ga", 0.6667, 0.8333, 0.1124], ["Ga", 0.5, 0.0, 0.1124], ["Ga", 0.6667, 0.3333, 0.1124], ["Ga", 0.8333, 0.6667, 0.1124], ["Ga", 0.8333, 0.1667, 0.1124], ["N", 0.1667, 0.6667, 0.1262], ["N", 0.3333, 1.0, 0.1262], ["N", 0.1667, 0.1667, 0.1262], ["N", 0.3333, 0.5, 0.1262], ["N", 0.5, 0.8333, 0.1262], ["N", 0.5, 0.3333, 0.1262], ["N", 0.6667, 0.6667, 0.1262], ["N", 0.8333, 1.0, 0.1262], ["N", 0.6667, 0.1667, 0.1262], ["N", 0.8333, 0.5, 0.1262], ["N", 0.0, 0.8333, 0.1262], ["N", 1.0, 0.3333, 0.1262], ["Ga", 0.1667, 0.6667, 0.1685], ["Ga", 0.3333, 1.0, 0.1685], ["Ga", 0.1667, 0.1667, 0.1685], ["Ga", 0.3333, 0.5, 0.1685], ["Ga", 0.5, 0.8333, 0.1685], ["Ga", 0.5, 0.3333, 0.1685], ["Ga", 0.6667, 0.6667, 0.1685], ["Ga", 0.8333, 1.0, 0.1685], ["Ga", 0.6667, 0.1667, 0.1685], ["Ga", 0.8333, 0.5, 0.1685], ["Ga", 0.0, 0.8333, 0.1685], ["Ga", 1.0, 0.3333, 0.1685], ["N", 0.0, 0.5, 0.1824], ["N", 0.1667, 0.8333, 0.1824], ["N", 0.0, 0.0, 0.1824], ["N", 0.1667, 0.3333, 0.1824], ["N", 0.3333, 0.6667, 0.1824], ["N", 0.3333, 0.1667, 0.1824], ["N", 0.5, 0.5, 0.1824], ["N", 0.6667, 0.8333, 0.1824], ["N", 0.5, 0.0, 0.1824], ["N", 0.6667, 0.3333, 0.1824], ["N", 0.8333, 0.6667, 0.1824], ["N", 0.8333, 0.1667, 0.1824], ["Ga", 0.0, 0.5, 0.2247], ["Ga", 0.1667, 0.8333, 0.2247], ["Ga", 0.0, 0.0, 0.2247], ["Ga", 0.1667, 0.3333, 0.2247], ["Ga", 0.3333, 0.6667, 0.2247], ["Ga", 0.3333, 0.1667, 0.2247], ["Ga", 0.5, 0.5, 0.2247], ["Ga", 0.6667, 0.8333, 0.2247], ["Ga", 0.5, 0.0, 0.2247], ["Ga", 0.6667, 0.3333, 0.2247], ["Ga", 0.8333, 0.6667, 0.2247], ["Ga", 0.8333, 0.1667, 0.2247], ["N", 0.1667, 0.6667, 0.2386], ["N", 0.3333, 1.0, 0.2386], ["N", 0.1667, 0.1667, 0.2386], ["N", 0.3333, 0.5, 0.2386], ["N", 0.5, 0.8333, 0.2386], ["N", 0.5, 0.3333, 0.2386], ["N", 0.6667, 0.6667, 0.2386], ["N", 0.8333, 1.0, 0.2386], ["N", 0.6667, 0.1667, 0.2386], ["N", 0.8333, 0.5, 0.2386], ["N", 0.0, 0.8333, 0.2386], ["N", 1.0, 0.3333, 0.2386], ["H", 0.3333, 1.0, 0.2606], ["H", 0.1667, 0.1667, 0.2606], ["H", 0.3333, 0.5, 0.2606], ["H", 0.5, 0.8333, 0.2606], ["H", 0.6667, 0.6667, 0.2606], ["H", 0.6667, 0.1667, 0.2606], ["H", 0.8333, 0.5, 0.2606], ["H", 0.0, 0.8333, 0.2606], ["H", 1.0, 0.3333, 0.2606], ["O", 0.9073, 0.8149, 0.7417], ["N", 0.5819, 0.5399, 0.8574], ["N", 0.5226, 0.9434, 0.9607], ["N", 0.7617, 0.6411, 0.9525], ["N", 0.0874, 0.7153, 0.7437], ["Si", 0.195, 0.3791, 0.8927], ["Si", 0.0336, 0.6607, 0.7099], ["N", 0.6418, 0.2972, 0.8062], ["N", 0.1115, 0.8963, 0.8613], ["N", 0.9004, 0.1314, 0.7497], ["N", 0.0233, 0.7793, 0.7897], ["Si", 0.173, 0.2911, 0.7045], ["N", 0.495, 0.7298, 0.8586], ["Si", 0.041, 0.6365, 0.7768], ["O", 0.8977, 0.5763, 0.9153], ["O", 0.1178, 0.1275, 0.7842], ["Si", 0.214, 0.9757, 0.9457], ["N", 0.2998, 0.634, 0.6458], ["N", 0.5618, 0.3535, 0.6911], ["Si", 0.3427, 0.2119, 0.8429], ["N", 0.1786, 0.7928, 0.649], ["N", 0.3452, 0.0797, 0.8255], ["N", 0.4734, 0.781, 0.7987], ["Si", 0.7468, 0.5046, 0.9331], ["Si", 0.8937, 0.9001, 0.8632], ["N", 0.7334, 0.584, 0.7996], ["Si", 0.3522, 0.9169, 0.6666], ["N", 0.7222, 0.0126, 0.6987], ["O", 0.0173, 0.1099, 0.9609], ["N", 0.1533, 0.4801, 0.9139], ["N", 0.0724, 0.3019, 0.8659], ["N", 0.787, 0.1577, 0.9533], ["Si", 0.5256, 0.2552, 0.8971], ["Si", 0.6101, 0.0596, 0.9338], ["N", 0.6945, 0.873, 0.6458], ["Al", 0.4705, 0.1463, 0.7919], ["Si", 0.1837, 0.6215, 0.8257], ["Si", 0.534, 0.7864, 0.8944], ["O", 0.8107, 0.17, 0.6496], ["N", 0.7974, 0.2962, 0.7029], ["Si", 0.0298, 0.8256, 0.6585], ["Si", 0.7289, 0.4378, 0.7824], ["Si", 0.687, 0.0022, 0.6624], ["N", 0.3691, 0.9555, 0.8787], ["N", 0.3678, 0.4723, 0.8852], ["N", 0.884, 0.3458, 0.9062], ["N", 0.3212, 0.4279, 0.6891], ["O", 0.2119, 0.3667, 0.963], ["Si", 0.5024, 0.2306, 0.6637], ["Al", 0.0162, 0.7819, 0.8933], ["N", 0.5745, 0.9915, 0.8412], ["Si", 0.6382, 0.8371, 0.7135], ["O", 0.8274, 0.0019, 0.853], ["Si", 0.8646, 0.3336, 0.9428], ["Si", 0.0195, 0.524, 0.905], ["Si", 0.7279, 0.5851, 0.8378], ["N", 0.2839, 0.7875, 0.8364], ["O", 0.8994, 0.0888, 0.9093], ["N", 0.0766, 0.3158, 0.8022], ["Si", 0.8587, 0.7339, 0.7108], ["Si", 0.7975, 0.9749, 0.7691], ["N", 0.8662, 0.7191, 0.6455], ["N", 0.3599, 0.0696, 0.6684], ["N", 0.1825, 0.2685, 0.7413], ["N", 0.3593, 0.2015, 0.8803], ["Si", 0.5623, 0.9249, 0.7777], ["N", 0.0069, 0.2689, 0.695], ["Si", 0.1857, 0.1107, 0.8916], ["Si", 0.2352, 0.157, 0.7586], ["O", 0.1422, 0.9788, 0.9146], ["Si", 0.1822, 0.2155, 0.9477], ["Si", 0.7129, 0.3116, 0.8403], ["Si", 0.0099, 0.337, 0.835], ["Si", 0.2698, 0.9303, 0.8471], ["Al", 0.8968, 0.2074, 0.8843], ["O", 0.7455, 0.3802, 0.9546], ["N", 0.3444, 0.3527, 0.8298], ["O", 0.1765, 0.1519, 0.6928], ["Al", 0.7138, 0.7272, 0.6603], ["O", 0.8593, 0.8928, 0.7873], ["O", 0.3528, 0.8841, 0.7002], ["N", 0.3709, 0.2712, 0.6482], ["N", 0.3875, 0.7519, 0.9119], ["O", 0.181, 0.001, 0.7457], ["N", 0.9963, 0.4687, 0.6505], ["Al", 0.4068, 0.6039, 0.6707], ["N", 0.2867, 0.149, 0.9577], ["O", 0.3389, 0.4891, 0.7791], ["O", 0.0913, 0.884, 0.9684], ["N", 0.596, 0.4243, 0.9113], ["N", 0.1592, 0.6221, 0.697], ["N", 0.8425, 0.7655, 0.8385], ["N", 0.5378, 0.5607, 0.652], ["Si", 0.851, 0.1687, 0.7157], ["Si", 0.3788, 0.7996, 0.9466], ["Si", 0.8689, 0.7626, 0.8014], ["N", 0.1179, 0.6899, 0.8918], ["O", 0.6695, 0.3829, 0.7487], ["O", 0.2867, 0.5378, 0.8311], ["Si", 0.4258, 0.5426, 0.8515], ["O", 0.0418, 0.4994, 0.8405], ["N", 0.727, 0.0274, 0.7954], ["Si", 0.9134, 0.3242, 0.6731], ["N", 0.6072, 0.22, 0.8695], ["Si", 0.0596, 0.8475, 0.7546], ["N", 0.7643, 0.8874, 0.9535], ["N", 0.1659, 0.6115, 0.7904], ["Si", 0.4544, 0.4127, 0.6742], ["N", 0.8476, 0.5675, 0.7096], ["O", 0.4923, 0.0205, 0.7734], ["N", 0.6211, 0.9879, 0.9004], ["O", 0.3456, 0.7316, 0.7455], ["O", 0.3897, 0.2163, 0.77], ["N", 0.0266, 0.8039, 0.6945], ["O", 0.5139, 0.9698, 0.6505], ["O", 0.5459, 0.1628, 0.924], ["N", 0.0125, 0.4549, 0.9608], ["N", 0.0969, 0.994, 0.6445], ["Si", 0.2831, 0.8146, 0.9009], ["Si", 0.7589, 0.7661, 0.9288], ["Si", 0.2583, 0.401, 0.8068], ["N", 0.1766, 0.2355, 0.9122], ["Si", 0.2326, 0.1153, 0.6643], ["O", 0.6243, 0.2602, 0.6419], ["Si", 0.7161, 0.3967, 0.714], ["O", 0.7847, 0.4784, 0.8491], ["N", 0.5984, 0.6886, 0.9112], ["N", 0.8696, 0.8174, 0.8977], ["O", 0.8953, 0.4872, 0.7789], ["N", 0.7258, 0.7535, 0.7], ["Al", 0.3354, 0.6456, 0.7763], ["Si", 0.7436, 0.0562, 0.8307], ["Si", 0.1783, 0.4962, 0.9497], ["Si", 0.865, 0.0548, 0.9425], ["Si", 0.5401, 0.5285, 0.8942], ["Si", 0.153, 0.6175, 0.6598], ["N", 0.3066, 0.6458, 0.9645], ["N", 0.0815, 0.018, 0.8618], ["N", 0.4757, 0.7373, 0.6983], ["N", 0.2793, 0.8729, 0.9363], ["Si", 0.5448, 0.0421, 0.8737], ["N", 0.8291, 0.2353, 0.8419], ["Si", 0.0581, 0.2233, 0.7687], ["Si", 0.4581, 0.8195, 0.833], ["Si", 0.3313, 0.7362, 0.7121], ["N", 0.6459, 0.8789, 0.7499]]}, "structure_after_r2scan": {"lattice_angstrom": [[9.567, 5.524, 0.0], [-9.567, 5.524, 0.0], [0.0, 0.0, 46.228]], "sites_fractional": [["Ga", 0.9963, 0.4931, 0.6084], ["Ga", 0.1743, 0.8316, 0.6064], ["Ga", 0.0157, 0.999, 0.6082], ["Ga", 0.1728, 0.3375, 0.6045], ["Ga", 0.3337, 0.6645, 0.6068], ["Ga", 0.3451, 0.1856, 0.6068], ["Ga", 0.5107, 0.5118, 0.6099], ["Ga", 0.6745, 0.8414, 0.6062], ["Ga", 0.5076, 0.0009, 0.6067], ["Ga", 0.668, 0.329, 0.6052], ["Ga", 0.8414, 0.6731, 0.6067], ["Ga", 0.8392, 0.1658, 0.6067], ["N", 0.1645, 0.6606, 0.5926], ["N", 0.3422, 0.009, 0.5956], ["N", 0.1743, 0.1715, 0.5928], ["N", 0.3417, 0.5018, 0.5931], ["N", 0.5009, 0.8334, 0.5928], ["N", 0.5104, 0.3457, 0.5927], ["N", 0.6729, 0.6728, 0.5929], ["N", 0.8492, 0.0059, 0.5934], ["N", 0.6731, 0.1628, 0.5922], ["N", 0.8344, 0.4985, 0.594], ["N", 0.0112, 0.8345, 0.5914], ["N", 0.0022, 0.3325, 0.5933], ["Ga", 0.1658, 0.6655, 0.5508], ["Ga", 0.3343, 0.0011, 0.5515], ["Ga", 0.1668, 0.1663, 0.5505], ["Ga", 0.3357, 0.5009, 0.5507], ["Ga", 0.4999, 0.833, 0.5507], ["Ga", 0.5014, 0.3362, 0.5507], ["Ga", 0.667, 0.6669, 0.5511], ["Ga", 0.836, 0.0009, 0.5511], ["Ga", 0.6673, 0.1656, 0.5502], ["Ga", 0.834, 0.5005, 0.5512], ["Ga", 0.0011, 0.8335, 0.5503], ["Ga", 0.9997, 0.3334, 0.5505], ["N", 0.0, 0.5, 0.5369], ["N", 0.1667, 0.8333, 0.5369], ["N", 0.0, 0.0, 0.5369], ["N", 0.1667, 0.3333, 0.5369], ["N", 0.3333, 0.6667, 0.5369], ["N", 0.3333, 0.1667, 0.5369], ["N", 0.5, 0.5, 0.5369], ["N", 0.6667, 0.8333, 0.5369], ["N", 0.5, 0.0, 0.5369], ["N", 0.6667, 0.3333, 0.5369], ["N", 0.8333, 0.6667, 0.5369], ["N", 0.8333, 0.1667, 0.5369], ["Ga", 0.0, 0.5, 0.4946], ["Ga", 0.1667, 0.8333, 0.4946], ["Ga", 0.0, 0.0, 0.4946], ["Ga", 0.1667, 0.3333, 0.4946], ["Ga", 0.3333, 0.6667, 0.4946], ["Ga", 0.3333, 0.1667, 0.4946], ["Ga", 0.5, 0.5, 0.4946], ["Ga", 0.6667, 0.8333, 0.4946], ["Ga", 0.5, 0.0, 0.4946], ["Ga", 0.6667, 0.3333, 0.4946], ["Ga", 0.8333, 0.6667, 0.4946], ["Ga", 0.8333, 0.1667, 0.4946], ["N", 0.1667, 0.6667, 0.4807], ["N", 0.3333, 1.0, 0.4807], ["N", 0.1667, 0.1667, 0.4807], ["N", 0.3333, 0.5, 0.4807], ["N", 0.5, 0.8333, 0.4807], ["N", 0.5, 0.3333, 0.4807], ["N", 0.6667, 0.6667, 0.4807], ["N", 0.8333, 1.0, 0.4807], ["N", 0.6667, 0.1667, 0.4807], ["N", 0.8333, 0.5, 0.4807], ["N", 0.0, 0.8333, 0.4807], ["N", 1.0, 0.3333, 0.4807], ["Ga", 0.1667, 0.6667, 0.4384], ["Ga", 0.3333, 1.0, 0.4384], ["Ga", 0.1667, 0.1667, 0.4384], ["Ga", 0.3333, 0.5, 0.4384], ["Ga", 0.5, 0.8333, 0.4384], ["Ga", 0.5, 0.3333, 0.4384], ["Ga", 0.6667, 0.6667, 0.4384], ["Ga", 0.8333, 1.0, 0.4384], ["Ga", 0.6667, 0.1667, 0.4384], ["Ga", 0.8333, 0.5, 0.4384], ["Ga", 0.0, 0.8333, 0.4384], ["Ga", 1.0, 0.3333, 0.4384], ["N", 0.0, 0.5, 0.4245], ["N", 0.1667, 0.8333, 0.4245], ["N", 0.0, 0.0, 0.4245], ["N", 0.1667, 0.3333, 0.4245], ["N", 0.3333, 0.6667, 0.4245], ["N", 0.3333, 0.1667, 0.4245], ["N", 0.5, 0.5, 0.4245], ["N", 0.6667, 0.8333, 0.4245], ["N", 0.5, 0.0, 0.4245], ["N", 0.6667, 0.3333, 0.4245], ["N", 0.8333, 0.6667, 0.4245], ["N", 0.8333, 0.1667, 0.4245], ["Ga", 0.0, 0.5, 0.3822], ["Ga", 0.1667, 0.8333, 0.3822], ["Ga", 0.0, 0.0, 0.3822], ["Ga", 0.1667, 0.3333, 0.3822], ["Ga", 0.3333, 0.6667, 0.3822], ["Ga", 0.3333, 0.1667, 0.3822], ["Ga", 0.5, 0.5, 0.3822], ["Ga", 0.6667, 0.8333, 0.3822], ["Ga", 0.5, 0.0, 0.3822], ["Ga", 0.6667, 0.3333, 0.3822], ["Ga", 0.8333, 0.6667, 0.3822], ["Ga", 0.8333, 0.1667, 0.3822], ["N", 0.1667, 0.6667, 0.3684], ["N", 0.3333, 1.0, 0.3684], ["N", 0.1667, 0.1667, 0.3684], ["N", 0.3333, 0.5, 0.3684], ["N", 0.5, 0.8333, 0.3684], ["N", 0.5, 0.3333, 0.3684], ["N", 0.6667, 0.6667, 0.3684], ["N", 0.8333, 1.0, 0.3684], ["N", 0.6667, 0.1667, 0.3684], ["N", 0.8333, 0.5, 0.3684], ["N", 0.0, 0.8333, 0.3684], ["N", 1.0, 0.3333, 0.3684], ["H", 0.3333, 1.0, 0.3463], ["H", 0.1667, 0.1667, 0.3463], ["H", 0.3333, 0.5, 0.3463], ["H", 0.5, 0.8333, 0.3463], ["H", 0.6667, 0.6667, 0.3463], ["H", 0.6667, 0.1667, 0.3463], ["H", 0.8333, 0.5, 0.3463], ["H", 0.0, 0.8333, 0.3463], ["H", 1.0, 0.3333, 0.3463], ["Ga", 0.9964, 0.499, 0.0002], ["Ga", 0.1466, 0.8321, 0.0029], ["Ga", 0.998, 0.9962, 0.9999], ["Ga", 0.1644, 0.3334, 0.0056], ["Ga", 0.3281, 0.6637, 0.0044], ["Ga", 0.3296, 0.1656, 0.9987], ["Ga", 0.4935, 0.503, 0.9949], ["Ga", 0.6704, 0.8372, 0.9947], ["Ga", 0.4958, 0.9905, 0.9997], ["Ga", 0.6654, 0.3369, 0.0008], ["Ga", 0.8177, 0.6653, 0.9948], ["Ga", 0.8244, 0.1647, 0.0003], ["N", 0.1565, 0.6685, 0.0148], ["N", 0.3287, 0.9964, 0.0126], ["N", 0.1632, 0.1632, 0.0146], ["N", 0.3291, 0.4981, 0.0163], ["N", 0.5023, 0.8299, 0.0144], ["N", 0.497, 0.3313, 0.012], ["N", 0.6606, 0.6697, 0.012], ["N", 0.8308, 0.0022, 0.0126], ["N", 0.6595, 0.1664, 0.0128], ["N", 0.83, 0.5039, 0.0121], ["N", 0.9763, 0.8243, 0.0161], ["N", 0.9922, 0.3284, 0.0147], ["Ga", 0.165, 0.6669, 0.0568], ["Ga", 0.3336, 0.0002, 0.0556], ["Ga", 0.1662, 0.1651, 0.0567], ["Ga", 0.3351, 0.5004, 0.0573], ["Ga", 0.5022, 0.8331, 0.0562], ["Ga", 0.4992, 0.3338, 0.0553], ["Ga", 0.6664, 0.668, 0.0543], ["Ga", 0.8321, 0.9989, 0.0554], ["Ga", 0.6653, 0.1668, 0.0561], ["Ga", 0.8333, 0.5027, 0.0554], ["Ga", 0.9953, 0.8314, 0.057], ["Ga", 0.9985, 0.3326, 0.0569], ["N", 0.0, 0.5, 0.07], ["N", 0.1667, 0.8333, 0.07], ["N", 0.0, 0.0, 0.07], ["N", 0.1667, 0.3333, 0.07], ["N", 0.3333, 0.6667, 0.07], ["N", 0.3333, 0.1667, 0.07], ["N", 0.5, 0.5, 0.07], ["N", 0.6667, 0.8333, 0.07], ["N", 0.5, 0.0, 0.07], ["N", 0.6667, 0.3333, 0.07], ["N", 0.8333, 0.6667, 0.07], ["N", 0.8333, 0.1667, 0.07], ["Ga", 0.0, 0.5, 0.1124], ["Ga", 0.1667, 0.8333, 0.1124], ["Ga", 0.0, 0.0, 0.1124], ["Ga", 0.1667, 0.3333, 0.1124], ["Ga", 0.3333, 0.6667, 0.1124], ["Ga", 0.3333, 0.1667, 0.1124], ["Ga", 0.5, 0.5, 0.1124], ["Ga", 0.6667, 0.8333, 0.1124], ["Ga", 0.5, 0.0, 0.1124], ["Ga", 0.6667, 0.3333, 0.1124], ["Ga", 0.8333, 0.6667, 0.1124], ["Ga", 0.8333, 0.1667, 0.1124], ["N", 0.1667, 0.6667, 0.1262], ["N", 0.3333, 1.0, 0.1262], ["N", 0.1667, 0.1667, 0.1262], ["N", 0.3333, 0.5, 0.1262], ["N", 0.5, 0.8333, 0.1262], ["N", 0.5, 0.3333, 0.1262], ["N", 0.6667, 0.6667, 0.1262], ["N", 0.8333, 1.0, 0.1262], ["N", 0.6667, 0.1667, 0.1262], ["N", 0.8333, 0.5, 0.1262], ["N", 0.0, 0.8333, 0.1262], ["N", 1.0, 0.3333, 0.1262], ["Ga", 0.1667, 0.6667, 0.1685], ["Ga", 0.3333, 1.0, 0.1685], ["Ga", 0.1667, 0.1667, 0.1685], ["Ga", 0.3333, 0.5, 0.1685], ["Ga", 0.5, 0.8333, 0.1685], ["Ga", 0.5, 0.3333, 0.1685], ["Ga", 0.6667, 0.6667, 0.1685], ["Ga", 0.8333, 1.0, 0.1685], ["Ga", 0.6667, 0.1667, 0.1685], ["Ga", 0.8333, 0.5, 0.1685], ["Ga", 0.0, 0.8333, 0.1685], ["Ga", 1.0, 0.3333, 0.1685], ["N", 0.0, 0.5, 0.1824], ["N", 0.1667, 0.8333, 0.1824], ["N", 0.0, 0.0, 0.1824], ["N", 0.1667, 0.3333, 0.1824], ["N", 0.3333, 0.6667, 0.1824], ["N", 0.3333, 0.1667, 0.1824], ["N", 0.5, 0.5, 0.1824], ["N", 0.6667, 0.8333, 0.1824], ["N", 0.5, 0.0, 0.1824], ["N", 0.6667, 0.3333, 0.1824], ["N", 0.8333, 0.6667, 0.1824], ["N", 0.8333, 0.1667, 0.1824], ["Ga", 0.0, 0.5, 0.2247], ["Ga", 0.1667, 0.8333, 0.2247], ["Ga", 0.0, 0.0, 0.2247], ["Ga", 0.1667, 0.3333, 0.2247], ["Ga", 0.3333, 0.6667, 0.2247], ["Ga", 0.3333, 0.1667, 0.2247], ["Ga", 0.5, 0.5, 0.2247], ["Ga", 0.6667, 0.8333, 0.2247], ["Ga", 0.5, 0.0, 0.2247], ["Ga", 0.6667, 0.3333, 0.2247], ["Ga", 0.8333, 0.6667, 0.2247], ["Ga", 0.8333, 0.1667, 0.2247], ["N", 0.1667, 0.6667, 0.2386], ["N", 0.3333, 1.0, 0.2386], ["N", 0.1667, 0.1667, 0.2386], ["N", 0.3333, 0.5, 0.2386], ["N", 0.5, 0.8333, 0.2386], ["N", 0.5, 0.3333, 0.2386], ["N", 0.6667, 0.6667, 0.2386], ["N", 0.8333, 1.0, 0.2386], ["N", 0.6667, 0.1667, 0.2386], ["N", 0.8333, 0.5, 0.2386], ["N", 0.0, 0.8333, 0.2386], ["N", 1.0, 0.3333, 0.2386], ["H", 0.3333, 1.0, 0.2606], ["H", 0.1667, 0.1667, 0.2606], ["H", 0.3333, 0.5, 0.2606], ["H", 0.5, 0.8333, 0.2606], ["H", 0.6667, 0.6667, 0.2606], ["H", 0.6667, 0.1667, 0.2606], ["H", 0.8333, 0.5, 0.2606], ["H", 0.0, 0.8333, 0.2606], ["H", 1.0, 0.3333, 0.2606], ["O", 0.9028, 0.8097, 0.7421], ["N", 0.5758, 0.5378, 0.8578], ["N", 0.5145, 0.942, 0.9607], ["N", 0.7641, 0.6421, 0.9525], ["N", 0.083, 0.7112, 0.7443], ["Si", 0.1891, 0.3767, 0.893], ["Si", 0.0318, 0.6584, 0.7105], ["N", 0.636, 0.2932, 0.8065], ["N", 0.1053, 0.8938, 0.862], ["N", 0.8974, 0.1285, 0.7502], ["N", 0.0172, 0.7739, 0.7903], ["Si", 0.1723, 0.289, 0.705], ["N", 0.4874, 0.7263, 0.8593], ["Si", 0.036, 0.6323, 0.7774], ["O", 0.8897, 0.571, 0.9143], ["O", 0.1149, 0.1251, 0.7848], ["Si", 0.208, 0.9756, 0.9458], ["N", 0.3, 0.635, 0.6463], ["N", 0.5606, 0.3516, 0.6911], ["Si", 0.3337, 0.2067, 0.8433], ["N", 0.1769, 0.7911, 0.6493], ["N", 0.3389, 0.0761, 0.8259], ["N", 0.4692, 0.7773, 0.7992], ["Si", 0.7412, 0.5023, 0.9332], ["Si", 0.888, 0.8963, 0.8634], ["N", 0.7274, 0.5801, 0.7999], ["Si", 0.3509, 0.9136, 0.667], ["N", 0.7208, 0.0098, 0.699], ["O", 0.0118, 0.1079, 0.961], ["N", 0.1464, 0.4781, 0.9139], ["N", 0.0666, 0.2984, 0.8662], ["N", 0.7807, 0.1539, 0.9534], ["Si", 0.5186, 0.2524, 0.8972], ["Si", 0.6031, 0.0563, 0.9337], ["N", 0.6949, 0.8718, 0.6459], ["Al", 0.4642, 0.1417, 0.7926], ["Si", 0.1778, 0.6175, 0.8261], ["Si", 0.5269, 0.7829, 0.8949], ["O", 0.8107, 0.1677, 0.6498], ["N", 0.7963, 0.2936, 0.7032], ["Si", 0.0286, 0.8238, 0.659], ["Si", 0.723, 0.4339, 0.7827], ["Si", 0.6872, 0.0003, 0.6629], ["N", 0.3626, 0.9519, 0.8788], ["N", 0.3618, 0.4699, 0.8857], ["N", 0.8775, 0.3408, 0.9063], ["N", 0.3204, 0.426, 0.6894], ["O", 0.2018, 0.3637, 0.9629], ["Si", 0.5015, 0.2283, 0.664], ["Al", 0.004, 0.7708, 0.8928], ["N", 0.5688, 0.9884, 0.8414], ["Si", 0.636, 0.8343, 0.714], ["O", 0.8218, 0.9984, 0.8534], ["Si", 0.8579, 0.3299, 0.9427], ["Si", 0.0124, 0.5189, 0.9045], ["Si", 0.7202, 0.5806, 0.838], ["N", 0.2776, 0.7834, 0.8367], ["O", 0.8928, 0.0847, 0.9093], ["N", 0.0716, 0.3132, 0.8026], ["Si", 0.8554, 0.7297, 0.7111], ["Si", 0.7941, 0.972, 0.7697], ["N", 0.8651, 0.718, 0.6458], ["N", 0.3592, 0.0664, 0.6684], ["N", 0.1787, 0.2641, 0.7417], ["N", 0.3524, 0.1982, 0.8807], ["Si", 0.5586, 0.9215, 0.7784], ["N", 0.006, 0.2659, 0.6954], ["Si", 0.1792, 0.1084, 0.8921], ["Si", 0.2306, 0.1528, 0.759], ["O", 0.1354, 0.9789, 0.9152], ["Si", 0.1767, 0.2143, 0.9478], ["Si", 0.7058, 0.3078, 0.8405], ["Si", 0.0043, 0.3336, 0.8354], ["Si", 0.2626, 0.926, 0.8474], ["Al", 0.8907, 0.2032, 0.8843], ["O", 0.7403, 0.3777, 0.9547], ["N", 0.3393, 0.3502, 0.8305], ["O", 0.1782, 0.151, 0.6931], ["Al", 0.7121, 0.7252, 0.6607], ["O", 0.8558, 0.8893, 0.7876], ["O", 0.3515, 0.8817, 0.7006], ["N", 0.371, 0.2689, 0.6485], ["N", 0.3809, 0.7505, 0.9124], ["O", 0.1747, 0.9963, 0.7461], ["N", 0.9954, 0.4667, 0.6507], ["Al", 0.4053, 0.6019, 0.6712], ["N", 0.2814, 0.1484, 0.9581], ["O", 0.3345, 0.4857, 0.7797], ["O", 0.0872, 0.8879, 0.9693], ["N", 0.5904, 0.4216, 0.9116], ["N", 0.1572, 0.6201, 0.6973], ["N", 0.8361, 0.7609, 0.8388], ["N", 0.5362, 0.559, 0.6522], ["Si", 0.8495, 0.1657, 0.7162], ["Si", 0.3703, 0.7975, 0.9468], ["Si", 0.8628, 0.7581, 0.8019], ["N", 0.1112, 0.6856, 0.8918], ["O", 0.6668, 0.3807, 0.7487], ["O", 0.2812, 0.5351, 0.8315], ["Si", 0.4196, 0.5397, 0.852], ["O", 0.0357, 0.4964, 0.841], ["N", 0.723, 0.023, 0.796], ["Si", 0.9131, 0.3223, 0.6736], ["N", 0.6005, 0.2167, 0.8697], ["Si", 0.0544, 0.8428, 0.7555], ["N", 0.7597, 0.885, 0.9539], ["N", 0.1603, 0.6062, 0.7907], ["Si", 0.4526, 0.4104, 0.6744], ["N", 0.8457, 0.5642, 0.7095], ["O", 0.4874, 0.0161, 0.7741], ["N", 0.6138, 0.9835, 0.9006], ["O", 0.3413, 0.7268, 0.7459], ["O", 0.3854, 0.2118, 0.7702], ["N", 0.0239, 0.8007, 0.6949], ["O", 0.5134, 0.9668, 0.6508], ["O", 0.5396, 0.1596, 0.9241], ["N", 0.0052, 0.4517, 0.9608], ["N", 0.0959, 0.9923, 0.6448], ["Si", 0.2753, 0.8118, 0.9011], ["Si", 0.7539, 0.7637, 0.929], ["Si", 0.2535, 0.3977, 0.8074], ["N", 0.1691, 0.233, 0.9124], ["Si", 0.2323, 0.1127, 0.6646], ["O", 0.6226, 0.2563, 0.642], ["Si", 0.7148, 0.3942, 0.7143], ["O", 0.7776, 0.4745, 0.8495], ["N", 0.5927, 0.6863, 0.9118], ["N", 0.863, 0.8135, 0.8978], ["O", 0.8897, 0.4839, 0.7794], ["N", 0.7239, 0.7513, 0.7002], ["Al", 0.3311, 0.6419, 0.7769], ["Si", 0.7378, 0.0528, 0.8312], ["Si", 0.1713, 0.4942, 0.9496], ["Si", 0.8593, 0.0515, 0.9426], ["Si", 0.5341, 0.5259, 0.8947], ["Si", 0.1516, 0.6155, 0.6603], ["N", 0.2975, 0.644, 0.9647], ["N", 0.0763, 0.0144, 0.8621], ["N", 0.4736, 0.7347, 0.6988], ["N", 0.2695, 0.8694, 0.9366], ["Si", 0.5379, 0.0386, 0.8739], ["N", 0.8227, 0.2319, 0.8424], ["Si", 0.0549, 0.2206, 0.7693], ["Si", 0.4524, 0.816, 0.8335], ["Si", 0.3294, 0.7338, 0.7126], ["N", 0.643, 0.8771, 0.7503]]}, "definitions": "The barrier for holes is the channel's valence edge less the insulator's, and that for electrons is the insulator's conduction edge less the channel's. By our own rule, the glass's valence edge passes over one filled level for every 20 anions, which in oxides usually puts it 0.2 to 0.7 eV under the highest, and with nitrogen can put it further. Its conduction edge passes over up to as many empty levels that are spread over fewer than ten atoms.", "run_times": ["r²SCAN and HSE06 on the channel's crystal (4 atoms): 11 s on 16 vCPUs (Intel Xeon).", "melt, quench and vibrations of the glass with PET-MAD, 6 runs (127 atoms): 2,326 to 2,972 s each on 4 vCPUs (AMD EPYC).", "r²SCAN relaxation of the glass in the DFT code, 6 runs (127 atoms): 97 to 188 s each on 16 vCPUs (AMD EPYC, Intel Xeon).", "levels of the glass in the DFT code, once with HSE06 and twice with dielectric-dependent PBE0, 6 runs (127 atoms): 137 to 743 s each on 16 vCPUs (AMD EPYC, Intel Xeon).", "melt and quench of the insulator on the channel with PET-MAD, 10 runs (314 atoms): 1,447 to 2,770 s each on 16 vCPUs (AMD EPYC).", "r²SCAN relaxation of the stack in the DFT code, 10 runs (404 atoms): 305 to 1,534 s each on 16 vCPUs (AMD EPYC, Intel Xeon)."]}